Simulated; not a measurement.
{"reaction": "InMe2(tBu) → InHMe2 + Me2C=CH2", "what": "β-Hydride elimination from tBu in (tert-butyl)dimethylindium, in the gas", "ligands": {"Me": "methyl", "tBu": "tert-butyl"}, "about": "Each species is calculated as one uncharged molecule in vacuum, in its lowest form found, whatever its form in a real solid, liquid or vapour. Molecules are chosen to fill series, and some have never been made.", "series": ["β-Hydride elimination from tBu in MMe2(tBu), in the gas", "β-Hydride elimination from X in InMe2X, in the gas", "β-Hydride elimination from tBu in In(tBu)Z2, in the gas"], "method": {"program": "Our DFT code, in Gaussian basis sets, with all electrons and scalar relativity (X2C).", "structures": "Shapes, conformers and spins were searched with the learned potential OrbMol-v2. The lowest few of each spin were then relaxed in PBE0-D3(BJ), which also gave the harmonic vibrations. That used x2c-TZVPPall on C and H, and the energies' basis on other atoms.", "energies": "Single points on those structures, each with a search for lower electronic states, in x2c-TZVPPall (quadruple zeta from K on) with added diffuse functions, and with no counterpoise correction. Open shells are unrestricted, and so is a singlet where that lowers it. Each species has the spin that is lowest in ωB97M-V, which is the main method. ωB97M(2) is a double hybrid.", "CCSD(T)": "On restricted Hartree–Fock orbitals, in x2c-TZVPPall, plus MP2's change on going to x2c-QZVPPall with added diffuse functions. Hf to Hg instead have cc-pwCVTZ-PP and cc-pwCVQZ-PP, with core potentials. The valence is correlated, with any shells just under it, and the rest is frozen. It isn't extrapolated to a complete basis.", "ωB97M-V in PySCF": "A repeat in a second code, PySCF, on the same structures, in def2-TZVPPD, which has core potentials beyond Kr and otherwise no relativity.", "thermal_terms": "An ideal gas at 1 bar, of rigid rotors with PBE0-D3(BJ)'s unscaled harmonic vibrations. The entropy of modes under about 100 cm⁻¹ is damped by Grimme's formula. Only one conformer counts, so entropies and free energies of floppy molecules are rough. All the methods share these terms, and the spin–orbit shift.", "charges_and_bond_orders": "Intrinsic charges and spin populations come from our DFT code's own form of intrinsic atomic orbitals, and bond orders are Wiberg–Mayer indices in similar orbitals.", "spin_orbit_coupling": "Its shift is that of self-consistent two-component PBE0, in a triple-zeta basis with spin–orbit core potentials on heavy atoms. A light degenerate radical has its first-order lowering instead, and a free F, Cl or Br atom has its hydride's shift plus that lowering (an atom's from our DFT code's built-in PBE atom)."}, "check_against_measurements": "This kind of step is unchecked, as the check had no such case. On 16 measured enthalpies of reductive elimination (of H2, CH4, SiH4 or a halogen, mostly from groups 13 and 14), ωB97M-V is off by a mean of 11 kJ/mol (3.7%), and passes the marks that were set beforehand.", "check_of_the_search": "Of 139 random reactions that were searched again, with 2.5 times the effort and other random starts, 0 of 263 species and 2 of 32 saddles came out over 4 kJ/mol lower. The largest fall in a barrier was 41 kJ/mol (13%). The reaction enthalpies moved by a mean of 0.1 kJ/mol (0.04%). That leaves out 1 whose repeat hadn't ended.", "products_less_reactants": {"enthalpy_at_298_K_kJ_per_mol": {"ωB97M-V": 67.5, "PBE0-D3(BJ)": 76.7, "r²SCAN-D4": 69.5, "ωB97M(2)": 72.4, "CCSD(T)": 73.2, "ωB97M-V in PySCF": 68.0}, "agreement": "The 6 values agree on its sign. They span 9 kJ/mol, or 14% of ωB97M-V's.", "its_parts_kJ_per_mol": {"ωB97M-V electronic energy": 83.7, "spin–orbit shift": 0.0, "PBE0-D3(BJ) zero-point energy": -16.3, "heating to 298 K": 0.1}, "PBE0-D3(BJ)_entropy_at_298_K_J_per_mol_K": 148, "ωB97M-V_Gibbs_energy_at_1_bar_kJ_per_mol": {"298 K": 23, "500 K": -9, "700 K": -41}, "D3(BJ)_dispersion's_part_of_PBE0's_value_kJ_per_mol": 14.7}, "barrier": {"path": "One step, in the reactant's spin, in which a hydrogen moves from the ligand's β carbon to the centre, through a four-membered ring. No other mechanism was searched, and one may be faster.", "search": "It's the lowest found in 16 tries with the learned potential OrbMol-v2, refined in PBE0-D3(BJ). Only the potential's own saddle, which lies close by, was followed downhill to both sides.", "check_against_measurements": "This reaction counts as unchecked, as the check had too few cases like it. A check on 9 measured activation energies (of β-hydride elimination from alkyls of B, Al and Ga, and of the decay of SiH4, Si2H6 and GeH4) missed its marks, as only 5 gave a saddle in PBE0. With ωB97M-V added for such saddles, 9 of the same cases give one, and ωB97M-V is off by a mean of 10 kJ/mol (6.3%), and most on Si2H6, whose saddle lies under its products. Its changes between like molecules are 83% off, and too few are clear for a verdict.", "from_the_separate_reactants_to_the_saddle_without_tunnelling": {"enthalpy_at_298_K_kJ_per_mol": {"ωB97M-V": 154.6, "PBE0-D3(BJ)": 147.6, "r²SCAN-D4": 135.7, "ωB97M(2)": 155.6, "CCSD(T)": 154.5, "ωB97M-V in PySCF": 155.2}, "agreement": "The 6 values agree on its sign. They span 20 kJ/mol, or 13% of ωB97M-V's.", "its_parts_kJ_per_mol": {"ωB97M-V electronic energy": 166.9, "spin–orbit shift": 0.2, "PBE0-D3(BJ) zero-point energy": -10.3, "heating to 298 K": -2.2}, "PBE0-D3(BJ)_entropy_at_298_K_J_per_mol_K": -32, "ωB97M-V_Gibbs_energy_at_1_bar_kJ_per_mol": {"298 K": 164, "500 K": 169, "700 K": 173}, "D3(BJ)_dispersion's_part_of_PBE0's_value_kJ_per_mol": -2.4}, "saddle_in_PBE0-D3(BJ)": {"imaginary_wavenumber_cm⁻¹": 958, "breaking": [{"bond": "C–H", "length_Å": 1.624, "order": 0.36}, {"bond": "In–C", "length_Å": 2.406, "order": 0.44}], "forming": [{"bond": "In–H", "length_Å": 1.881, "order": 0.48}], "moving_hydrogen's_intrinsic_charge_e": -0.11, "centre's_intrinsic_charge_e": 0.81, "atoms_Å": "In 0.000 0.000 0.000; C -1.408 1.607 -0.189; H -1.223 2.342 0.593; H -2.424 1.227 -0.088; H -1.305 2.093 -1.158; C 0.826 -1.656 -1.084; H 0.117 -2.483 -1.100; H 1.744 -1.983 -0.598; H 1.056 -1.365 -2.108; C 0.727 -0.157 2.385; C -0.451 -0.908 2.182; C -0.351 -2.412 2.140; C -1.756 -0.361 2.704; H 1.671 -0.677 2.513; H 1.372 0.632 1.121; H 0.668 0.787 2.915; H 0.602 -2.749 1.728; H -0.442 -2.838 3.149; H -1.143 -2.863 1.537; H -1.780 0.730 2.685; H -2.613 -0.716 2.126; H -1.924 -0.677 3.743"}}, "rates": {"method": "Transition-state theory for this one path, with no tunnelling or recrossing. It's capped where the step or its reverse would outrun the collisions of hard spheres 5 Å across. It's the forward rate alone, in the high-pressure limit, so a small molecule at a reactor's pressure can be far slower, and a surface far faster. The rates aren't checked against measurements, and an error of 10 kJ/mol changes one 8-fold at 300 °C. The methods share their entropies, whose error can be tenfold too, and isn't in the spread.", "200 °C": {"log10_of_the_rate_per_s": {"ωB97M-V": -5.6, "PBE0-D3(BJ)": -4.8, "r²SCAN-D4": -3.5, "ωB97M(2)": -5.7, "CCSD(T)": -5.6}, "spread_across_methods_in_powers_of_ten": 2.2, "in_ωB97M-V": {"set_by": "the saddle", "ΔH_kJ_per_mol": 154, "log10_of_the_prefactor_of_exp(−ΔH/RT)_per_s": 11.4}}, "300 °C": {"log10_of_the_rate_per_s": {"ωB97M-V": -2.5, "PBE0-D3(BJ)": -1.8, "r²SCAN-D4": -0.7, "ωB97M(2)": -2.6, "CCSD(T)": -2.5}, "spread_across_methods_in_powers_of_ten": 1.8, "in_ωB97M-V": {"set_by": "the saddle", "ΔH_kJ_per_mol": 154, "log10_of_the_prefactor_of_exp(−ΔH/RT)_per_s": 11.5}}, "400 °C": {"log10_of_the_rate_per_s": {"ωB97M-V": -0.3, "PBE0-D3(BJ)": 0.3, "r²SCAN-D4": 1.2, "ωB97M(2)": -0.3, "CCSD(T)": -0.3}, "spread_across_methods_in_powers_of_ten": 1.5, "in_ωB97M-V": {"set_by": "the saddle", "ΔH_kJ_per_mol": 153, "log10_of_the_prefactor_of_exp(−ΔH/RT)_per_s": 11.6}}}, "species": [{"species": "InMe2(tBu)", "name": "(tert-butyl)dimethylindium", "formula": "C6H15In", "spin": "singlet", "starts_relaxed": {"by the learned potential": 24, "by DFT, until clearly higher": 1}, "in_PBE0-D3(BJ)": {"bonds_to_the_centre": [{"ligand": "Me", "count": 2, "distances_Å": {"In–C": 2.166}, "bond_order": 0.85, "relaxed_force_constant_N_per_m": 182, "ligand's_intrinsic_charge_e": -0.33}, {"ligand": "tBu", "count": 1, "distances_Å": {"In–C": 2.205}, "bond_order": 0.76, "relaxed_force_constant_N_per_m": 162, "ligand's_intrinsic_charge_e": -0.29}], "angles_degrees": {"C–In–C": [118, 120, 122]}, "centre's_charge_e": {"intrinsic": 0.95, "Bader": 1.21}, "dipole_moment_D": 0.13, "highest_filled_level_eV": -6.16, "orbital_gap_eV": 5.23, "zero_point_energy_kJ_per_mol": 499.1, "entropy_at_298_K_J_per_mol_K": 479, "strongest_harmonic_infrared_bands_[cm⁻¹,km/mol]": [[502, 64], [724, 98], [2983, 238], [3060, 50], [3098, 80]], "atoms_Å": "In 0.000 0.000 0.000; C -1.523 1.389 -0.668; H -1.629 2.210 0.042; H -2.485 0.875 -0.723; H -1.292 1.795 -1.652; C 1.500 -0.780 -1.357; H 1.255 -1.813 -1.613; H 2.483 -0.780 -0.885; H 1.548 -0.201 -2.279; C 1.418 -0.522 2.668; C 0.019 -0.695 2.092; C -0.348 -2.174 2.104; C -0.982 0.085 2.930; H 1.456 -0.900 3.701; H 2.170 -1.071 2.096; H 1.726 0.527 2.704; H 0.351 -2.778 1.518; H -0.326 -2.564 3.133; H -1.355 -2.357 1.717; H -0.750 1.153 2.962; H -2.003 -0.017 2.553; H -0.981 -0.278 3.969"}}, {"species": "InHMe2", "name": "hydridodimethylindium", "formula": "C2H7In", "spin": "singlet", "starts_relaxed": {"by the learned potential": 16, "by DFT, until clearly higher": 1}, "in_PBE0-D3(BJ)": {"bonds_to_the_centre": [{"ligand": "H", "count": 1, "distances_Å": {"In–H": 1.738}, "bond_order": 0.9, "relaxed_force_constant_N_per_m": 178, "ligand's_intrinsic_charge_e": -0.2}, {"ligand": "Me", "count": 2, "distances_Å": {"In–C": 2.158}, "bond_order": 0.87, "relaxed_force_constant_N_per_m": 190, "ligand's_intrinsic_charge_e": -0.33}], "angles_degrees": {"C–In–C": [120], "C–In–H": [119, 121]}, "centre's_charge_e": {"intrinsic": 0.86, "Bader": 1.19}, "dipole_moment_D": 0.58, "highest_filled_level_eV": -7.2, "orbital_gap_eV": 5.99, "zero_point_energy_kJ_per_mol": 199.5, "entropy_at_298_K_J_per_mol_K": 337, "strongest_harmonic_infrared_bands_[cm⁻¹,km/mol]": [[330, 43], [450, 137], [707, 136], [740, 63], [1764, 290]], "atoms_Å": "In 0.000 0.000 0.000; H -0.787 -0.810 -1.321; C -1.087 1.377 1.258; H -1.017 1.059 2.300; H -0.637 2.370 1.189; H -2.137 1.447 0.980; C 2.093 -0.374 0.373; H 2.431 0.105 1.291; H 2.689 0.008 -0.460; H 2.279 -1.447 0.442"}}, {"species": "Me2C=CH2", "name": "isobutene", "formula": "C4H8", "smiles": "C=C(C)C", "spin": "singlet"}], "run_times": ["search over shapes, conformers and spins, with the learned potential OrbMol-v2, 3 runs (10 to 22 atoms): 18 to 90 s each on 4 vCPUs (AMD EPYC, Intel Xeon).", "PBE0-D3(BJ) relaxations and vibrations, in our DFT code (22 atoms): 148 s on 8 vCPUs (AMD EPYC).", "single points in four functionals, with PBE0's charges and bond orders, in our DFT code, 2 runs (22 atoms): 154 to 165 s each on 8 vCPUs (AMD EPYC).", "PBE0-D3(BJ) relaxations and vibrations, in our DFT code, 2 runs (10 to 12 atoms): 16 to 87 s each on 4 vCPUs (AMD EPYC).", "single points in four functionals, with PBE0's charges and bond orders, in our DFT code, 2 runs (10 to 12 atoms): 53 to 69 s each on 4 vCPUs (AMD EPYC).", "PBE0 single points without and with spin–orbit coupling, in our DFT code, 2 runs (22 atoms): 15 to 17 s each on 8 vCPUs (AMD EPYC).", "CCSD(T) in a triple-zeta basis, and MP2 in a quadruple-zeta one, in our DFT code, 2 runs (22 atoms): 216 to 227 s each on 32 vCPUs (AMD EPYC).", "PBE0 single points without and with spin–orbit coupling, in our DFT code, 2 runs (10 to 12 atoms): 4 to 8 s each on 4 vCPUs (AMD EPYC).", "CCSD(T) in a triple-zeta basis, and MP2 in a quadruple-zeta one, in our DFT code, 2 runs (10 to 12 atoms): 16 to 32 s each on 8 vCPUs (AMD EPYC).", "search for the saddle point, with the learned potential OrbMol-v2 (22 atoms): 326 s on 4 vCPUs (AMD EPYC).", "PBE0-D3(BJ) saddle search and vibrations, in our DFT code (22 atoms): 145 s on 8 vCPUs (AMD EPYC)."]}